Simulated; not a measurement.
{"formula": "Zr6Ru5Ir", "space_group": "Immm", "property": "Mössbauer parameters", "of": {"nucleus": "193Ir"}, "method": {"name": "r²SCAN", "program": "dft", "known_error": "These runs use's own PAW data, which differ from the ground state's."}, "notes": ["Spin–orbit coupling is left out, which can move the gradients at and beside Ir. In our tests it moved some heavy elements' by next to nothing, and Bi's in Bi₂Se₃ by over half."], "values": {"sites": {"Ir": {"isomer_shift_mm_per_s": 1.49, "quadrupole_splitting_mm_per_s": 0.26, "Vzz_1e21_V_per_m2": 1.66, "asymmetry": 0.2, "Vzz_axis": "along b"}}}, "structure": {"cell": {"a": 4.61, "b": 6.545, "c": 13.828}, "sites": [["Zr", "4g", 0, 0.2478, 0], ["Zr", "8l", 0, 0.2511, 0.3325], ["Ru", "2b", 0, 0.5, 0.5], ["Ru", "4i", 0, 0, 0.1667], ["Ru", "4j", 0.5, 0, 0.3337], ["Ir", "2c", 0.5, 0.5, 0]], "relaxed_in": "r²SCAN", "starting_structure": "a calculated one from the Alexandria database"}, "ground_state": {"method": "r²SCAN", "program": "dft", "energy_above_hull_meV_per_atom": 17, "magnetic_order": "none"}, "notes_on_the_results": {"notes": ["The parameters are for atoms at rest. Velocities are for the γ ray of 73 keV. The splitting has the sign of eQVzz, for the ground level's tabulated quadrupole moment Q of +751 mb (Stone, IAEA, INDC(NDS)-0833, 2021).", "By Löwdin's projections in the DFT code, Ir's d orbitals hold 7.98 electrons, and dxy + dx²−y² − (dxz + dyz)/2 − dz² is −0.02, with z along the axis of Vzz. These counts move charge from anions to cations, so they compare only between sites with like neighbours, and to about 0.03 electron. A positive imbalance makes Vzz more positive, but uneven p orbitals, which aren't counted, often outweigh it.", "The isomer shift is against Ir metal, from the density at the nucleus by a straight line that is fitted to the measured shifts of 7 sites. So few sites make the known error itself unsure, and five of them are complex ions, which we calculated in salts of our own choice."]}, "run_times": {"this_property": ["r²SCAN single point with electric field gradients (12 atoms, 960 k-points): 2.1 min on 4 vCPUs (Intel Xeon).", "r²SCAN single point with electric field gradients on a coarser k-mesh as a check (12 atoms, 432 k-points): 25 s on 4 vCPUs (Intel Xeon).", "r²SCAN single point (12 atoms, 480 k-points): 18 s on 16 vCPUs (AMD EPYC).", "Together these used 15 vCPU-minutes."]}}